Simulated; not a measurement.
{"formula": "KSrTaS4", "space_group": "P2_1/m", "property": "spin–orbit splittings at the band edges", "method": {"name": "r²SCAN with spin–orbit coupling", "program": "dft", "known_error": "In our tests on 11 semiconductors with no atom heavier than tellurium, r²SCAN's split-off energies were typically 5% under the measured ones (in Carrier and Wei, arXiv:cond-mat/0403409), while its gaps are usually too narrow, and its spin splittings have had only one test against measurement (Sakano et al., arXiv:1205.3005)."}, "notes": ["The bands, and so the gap, were made self-consistent with spin–orbit coupling, with no atom moved.", "The crystal has an inversion, which with time reversal keeps every level twofold, so no band's spins are split.", "Coordinates of k are in the reciprocal axes of the conventional cell.", "The remaining notes are on the crystal's structure and ground state.", "The gap in r²SCAN+rVV10 is typically 20 to 30% too narrow, by our tests."], "structure": {"cell": {"a": 6.968, "b": 6.84, "c": 8.629, "beta": 107.63}, "sites": [["K", "2e", 0.2228, 0.25, 0.4331], ["Sr", "2e", 0.2708, 0.25, 0.9463], ["Ta", "2e", 0.7162, 0.25, 0.8072], ["S", "2e", 0.9049, 0.25, 0.0721], ["S", "2e", 0.9152, 0.25, 0.6425], ["S", "4f", 0.4983, 0.008, 0.2384]], "relaxed_in": "r²SCAN+rVV10", "starting_structure": "a calculated one from the Alexandria database"}, "values": {"r²SCAN_gap_without_the_coupling_eV": 2.79, "r²SCAN_gap_with_the_coupling_eV": 2.78, "valence_top_at": "near k = (0.33, 0, 0.17)", "conduction_bottom_at": "Γ", "valence_spin_splitting_meV": 0, "valence_spin_splitting_coefficient_α_eV_Å": 0, "conduction_spin_splitting_meV": 0, "conduction_spin_splitting_coefficient_α_eV_Å": 0}, "ground_state": {"method": "r²SCAN+rVV10", "program": "dft", "energy_above_hull_meV_per_atom": 0, "magnetic_order": "none"}, "notes_on_the_results": {"notes": ["Without the coupling, neither edge is a threefold level that lies clear of the other bands, so no split-off energy is given."]}, "run_times": {"this_property": ["r²SCAN single point, 2 runs (14 atoms): 18 s (24 k-points) and 37 s (96 k-points) on 4 vCPUs (Intel Xeon).", "r²SCAN single point with band energies (14 atoms, 24 k-points, bands at 75 k-points): 12 s on 16 vCPUs (Intel Xeon).", "r²SCAN single point with band energies (14 atoms, 24 k-points, bands at 27 k-points): 30 s on 4 vCPUs (Intel Xeon).", "r²SCAN+SOC single point with band energies (14 atoms, 24 k-points, with a search for the band edges over many further k-points): 25 s on 16 vCPUs (Intel Xeon).", "Together these used 16 vCPU-minutes."]}}